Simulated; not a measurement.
{"property": "hyperfine couplings of a paramagnetic defect, as ESR and ENDOR would see them", "host": "silicon", "formula": "Si", "defect": "Au on a site of Si next to an interstitial C", "symbol": "Au_Si–C_i", "charge": 0, "spin_S": "3/2", "method": "Every coupling is calculated by DFT, and not measured, in the plane-wave PAW program VASP 6.6.1 (a patched build), with the tensors as in Szász, Hornos, Marsman and Gali (Phys. Rev. B 88, 075202). Each is under its method's name: the screened hybrid HSE06; DD-PBE0, an unscreened hybrid with a share of 1/ε∞ = 0.089 of exact exchange (with ε∞ from HSE06 in our DFT code); the meta-GGA r²SCAN; or the GGA PBEsol. With less exact exchange a trapped carrier tends to spread further. The cell has 216 sites, on r²SCAN's lattice from our DFT code, with the Γ point alone, a cutoff of 400 eV and the PAW files Au, C and Si_GW. The starting structure and the spin came from an earlier search over sites, shapes and spins, in r²SCAN and HSE06 in our DFT code. HSE06 relaxed it at that spin, aiming at forces under 0.05 eV/Å. Each method was then made self-consistent at that one structure and spin, from HSE06's orbitals. To show the one k-point's error, which is probably smaller in the hybrids, PBEsol was also run on a 2×2×2 Monkhorst–Pack mesh. The contact term includes VASP's perturbative term for the core's polarisation at Au and C, which VASP finds with a GGA's potential in every method. It leaves out the frozen core's polarisation at Si. No quadrupole coupling is given for Au, as the field gradient there depends too much on the PAW file or on spin–orbit coupling. The calculation is scalar-relativistic, with no spin–orbit coupling, and so has no g shift and no orbital term. It has no vibrations either. Nuclear spins, moments and abundances are from EasySpin's table, after Stone (IAEA INDC(NDS)-0658 and 0650).", "lab_check": "For transition-metal guests' own nuclei, the method missed its check against 28 measured couplings: HSE06's median error in a coupling's size was 39%, with 8 within 30%. DD-PBE0's was 39%, r²SCAN's 51% and PBEsol's 48%. Even the 16 d³ and d⁵ ions of V to Fe, which have little orbital moment, were all too small in size in HSE06, by 30 to 57%. The 5 d⁷ and d⁸ ions of Co, Ni and Cu, whose orbital term is left out, were all too large, by 15 to 216%. For nuclei other than transition-metal guests' own, the method passed its check against 73 measured couplings of 45 centres: HSE06's median error in a coupling's size was 7%, with 65 within 30%. DD-PBE0's was 7%, r²SCAN's 10% and PBEsol's 19%. HSE06's median error in 16 measured quadrupole couplings' sizes was 8%, and 58 of 71 centres had the point group of their source's model. Signs weren't checked, and many of the measured values were read from abstracts or from others' tables. Another 8 measured centres have no finished calculation.", "known_error": "In tests in HSE06 on a few centres, the largest coupling of the atom with the most spin changed by up to 7% in a cell twice as large (5 centres, in SiC, AlN, Si₃N₄ and HfO₂), by up to 3% with a higher cutoff and finer grids (9 centres), and by under 1% when relaxed further (10). In the first two of those tests, weaker couplings changed by up to 11% and 6%. All of those were at the Γ point. For five more centres in smaller cells of InGaZnO₄, In₂O₃ and ZnO, three of them at a mean-value point, the higher cutoff and finer grids changed none by over 4%. In narrower gaps the spin reaches further, and the errors are larger: for Se⁺ in Si, in PBEsol, 512 sites on a mesh changed the nearest Si's coupling by about 20%, and a weaker one by over a factor of two. Each PAW file was tested on a few small radicals or free ions, against all-electron X2C in PySCF in the same functional, with the coupling's operator by our own code. Each isotope below has VASP's error in a for the worst test with s-like spin, and for the worst with pure p or d spin, whose a comes from polarisation alone, where there was such a test. Those errors are percentages of the all-electron HSE06 value, and a positive one lies on the side away from zero. With p or d spin, much of r²SCAN's and PBEsol's difference from HSE06 in a is this error in the core's treatment, so b and the atoms' spins compare the functionals more fairly. The field gradients weren't tested in that way. Quadrupole couplings of B, Zn, Ga, Ge and In may be somewhat off. Searching 61 defects again, with three times the random moves, found a lower state at 7 of their 183 stable charges (4%).", "definitions": "Couplings are for H = S·A·I, with the state's whole spin S, and include the sign of the isotope's magnetic moment. The isotropic part a is the contact term. The axial part b is half of the dipolar principal value of largest size, so an axial tensor has a + 2b along its axis and a − b across it. At g = 2, 28.0 MHz splits a line by 1 mT. Vzz is the electric field gradient's principal value of largest size, and η is |Vxx − Vyy|/|Vzz|. In the methods other than HSE06, b and Vzz are from the principal values whose axes lie nearest to HSE06's. An atom's spin is the net spin, in electrons, of all the space that is nearer to it than to any other atom, so a vacancy's is shared among its neighbours. The parts by angular momentum are those within its PAW sphere, which misses much of a diffuse orbital and can take in some of a neighbour's. Places are in Å from the defect's middle. They and the axes are in the Cartesian frame of the primitive cell below. A small v is a vacancy.", "notes": ["The search's lowest state has opposed spins, whose couplings one determinant can't give, so the state with those spins parallel is given by our choice.", "Another state, with Sz = 1/2, was relaxed too, and in HSE06 lies 0.01 eV below this one, which is too close to tell which is the ground state. That one has opposed spins, and so is a mixture of spin states, whose own energies usually lie further apart.", "In PBEsol and PBEsol on the mesh a level is partly filled, or a filled one lies above an empty one, so there the state isn't a gapped ground state at this spin.", "Spin lies in the d shell of Au. Except in high-spin d⁵ and octahedral d³, the missing orbital term can change its couplings by up to a factor of three, or even their sign."], "structure_in_HSE06": {"in_words": "One C lies between the sites, with 3 Si at 1.81 to 1.83 Å. One Au lies 0.57 Å from a 4-fold site of Si, with 5 Si at 2.48 to 2.64 Å. Those two atoms are 3.57 Å apart. Of the host's other atoms, these have drawn apart: Si–Si from 2.36 to 3.34 Å.", "atoms_as_element_x_y_z_spin": ["C 1.21 1.21 0.51 0.59", "Au -1.21 -1.21 -0.51 0.30", "Si 2.44 2.44 1.00 0.01", "Si 0.61 0.61 -1.10 0.01", "Si 0.02 0.03 1.25 0.15", "Si -0.21 -2.97 -1.97 0.27", "Si -2.97 -0.21 -1.97 0.27", "Si -2.79 -2.79 0.66 0.08", "Si 1.11 3.90 2.25 0.03", "Si 3.90 1.11 2.25 0.03"]}, "spin_on_all_atoms_by_element": {"HSE06": {"Au": 0.3, "C": 0.59, "Si": 2.1}, "DD-PBE0": {"Au": 0.28, "C": 0.53, "Si": 2.19}, "r²SCAN": {"Au": 0.28, "C": 0.58, "Si": 2.14}, "PBEsol": {"Au": 0.24, "C": 0.44, "Si": 2.32}, "PBEsol on the mesh": {"Au": 0.26, "C": 0.45, "Si": 2.28}}, "isotopes": {"¹³C": {"I": "1/2", "γ/2π_MHz/T": 10.708, "natural_abundance_percent": 1.07, "tests_on_radicals": {"with s-like spin": {"all_electron_a_in_HSE06_MHz": 288, "VASP's_error_percent": {"HSE06": 1, "r²SCAN": 9, "PBEsol": 5}}, "with pure p spin": {"all_electron_a_in_HSE06_MHz": 83.2, "VASP's_error_percent": {"HSE06": 5, "r²SCAN": 40, "PBEsol": 19}}, "VASP's_error_in_b_in_HSE06_percent": 3}}, "¹⁹⁷Au": {"I": "3/2", "γ/2π_MHz/T": 0.741, "Q_barn": 0.547, "natural_abundance_percent": 100.0, "tests_on_radicals": {"with pure d spin": {"all_electron_a_in_HSE06_MHz": -179, "VASP's_error_percent": {"HSE06": -9, "PBEsol": 14}}, "with s-like spin": {"all_electron_a_in_HSE06_MHz": 2786, "VASP's_error_percent": {"HSE06": 5, "r²SCAN": 8, "PBEsol": 12}}, "VASP's_error_in_b_in_HSE06_percent": 25}}, "²⁹Si": {"I": "1/2", "γ/2π_MHz/T": -8.465, "natural_abundance_percent": 4.6832, "tests_on_radicals": {"with s-like spin": {"all_electron_a_in_HSE06_MHz": -416, "VASP's_error_percent": {"HSE06": 1, "r²SCAN": -5, "PBEsol": 2}}, "with pure p spin": {"all_electron_a_in_HSE06_MHz": -145, "VASP's_error_percent": {"HSE06": 3, "r²SCAN": -15, "PBEsol": 8}}, "VASP's_error_in_b_in_HSE06_percent": -1}}}, "about_the_shells": "No symmetry was imposed on the runs. The approximate point group has those of the crystal's operations that keep the nearby atoms within 0.07 Å (0.2 Å in a flexible network, if its bonds match), and the main spins and their couplings within 15%, in HSE06 or on a mesh if one was run. Spins and tensors are averaged over it, since the supercell and its k-point often have less symmetry than the defect. Where they split like nuclei by more than that, the group found is too low. A shell is the nuclei of one element that lie about as far from the defect's middle and whose principal values match within about 5% of the largest, by symmetry or by chance. Its values are their mean, and its place, neighbours and axis are those of one of them. Only the defect's own atoms, those with the most spin and the most strongly coupled are given, and none that lies nearly as close to the defect's image in the next cell. The values are for one frozen structure, whose spin can be gathered on fewer atoms than ESR finds. A real centre that hops or tunnels between like distortions shows their average, and one on another of the host's sites may differ.", "approximate_point_group": "Cs", "shells": [{"nucleus": "¹³C", "count": 1, "role": "the defect's own and the one with the most spin in HSE06", "place_Å": "1.21 1.21 0.51", "neighbours": "3 Si at 1.81 to 1.83 Å", "spin_on_each_atom": {"HSE06": 0.593, "DD-PBE0": 0.527, "r²SCAN": 0.581, "PBEsol": 0.441, "PBEsol on the mesh": 0.453}, "spin_in_its_sphere_in_HSE06": {"s": 0.018, "p": 0.298}, "isotropic_a_MHz": {"HSE06": 19.1, "DD-PBE0": 14.4, "r²SCAN": 34.8, "PBEsol": 11.5, "PBEsol on the mesh": 12.0}, "core's_part_of_a_in_HSE06_MHz": -20.7, "axial_b_MHz": {"HSE06": 16.3, "DD-PBE0": 14.7, "r²SCAN": 16.6, "PBEsol": 12.1, "PBEsol on the mesh": 12.2}, "principal_values_in_HSE06_MHz": [51.7, 4.03, 1.51], "axis_of_b_in_HSE06": "0.71 -0.71 0.00"}, {"nucleus": "¹⁹⁷Au", "count": 1, "role": "the defect's own", "place_Å": "-1.21 -1.21 -0.51", "from_the_nearest_atom_with_the_most_spin_Å": 3.57, "neighbours": "5 Si at 2.48 to 2.64 Å", "spin_on_each_atom": {"HSE06": 0.303, "DD-PBE0": 0.28, "r²SCAN": 0.279, "PBEsol": 0.243, "PBEsol on the mesh": 0.263}, "spin_in_its_sphere_in_HSE06": {"s": -0.002, "p": 0.145, "d": 0.047}, "isotropic_a_MHz": {"HSE06": -13.9, "DD-PBE0": -8.95, "r²SCAN": -14.3, "PBEsol": -1.82, "PBEsol on the mesh": -2.5}, "core's_part_of_a_in_HSE06_MHz": -1.34, "axial_b_MHz": {"HSE06": -5.85, "DD-PBE0": -5.28, "r²SCAN": -5.43, "PBEsol": -4.52, "PBEsol on the mesh": -4.75}, "principal_values_in_HSE06_MHz": [-25.6, -9.1, -6.95], "axis_of_b_in_HSE06": "0.70 0.70 -0.16"}, {"nucleus": "²⁹Si", "count": 2, "place_Å": "-2.97 -0.21 -1.97", "from_the_nearest_atom_with_the_most_spin_Å": 5.06, "neighbours": "3 Si at 2.34 to 2.35 Å and 1 Au at 2.49 Å", "spin_on_each_atom": {"HSE06": 0.275, "DD-PBE0": 0.245, "r²SCAN": 0.254, "PBEsol": 0.203, "PBEsol on the mesh": 0.22}, "spin_in_its_sphere_in_HSE06": {"s": 0.017, "p": 0.101, "d": 0.003}, "isotropic_a_MHz": {"HSE06": -45.2, "DD-PBE0": -38.0, "r²SCAN": -45.0, "PBEsol": -31.4, "PBEsol on the mesh": -39.0}, "axial_b_MHz": {"HSE06": -10.8, "DD-PBE0": -9.49, "r²SCAN": -9.87, "PBEsol": -7.69, "PBEsol on the mesh": -8.17}, "principal_values_in_HSE06_MHz": [-66.8, -34.6, -34.3], "axis_of_b_in_HSE06": "0.63 -0.55 0.55"}, {"nucleus": "²⁹Si", "count": 2, "place_Å": "2.47 -0.38 -2.10", "from_the_nearest_atom_with_the_most_spin_Å": 3.31, "neighbours": "4 Si at 2.32 to 2.36 Å", "spin_on_each_atom": {"HSE06": 0.052, "DD-PBE0": 0.053, "r²SCAN": 0.054, "PBEsol": 0.052, "PBEsol on the mesh": 0.055}, "spin_in_its_sphere_in_HSE06": {"s": 0.007, "p": 0.02, "d": 0.001}, "isotropic_a_MHz": {"HSE06": -21.0, "DD-PBE0": -21.3, "r²SCAN": -23.1, "PBEsol": -22.1, "PBEsol on the mesh": -19.6}, "axial_b_MHz": {"HSE06": -2.09, "DD-PBE0": -2.01, "r²SCAN": -2.03, "PBEsol": -1.77, "PBEsol on the mesh": -2.06}, "principal_values_in_HSE06_MHz": [-25.2, -19.1, -18.8], "axis_of_b_in_HSE06": "-0.60 0.50 0.62"}, {"nucleus": "²⁹Si", "count": 1, "place_Å": "0.02 0.03 1.25", "from_the_nearest_atom_with_the_most_spin_Å": 1.83, "neighbours": "1 C at 1.83 Å, 3 Si at 2.32 to 2.50 Å and 1 Au at 2.48 Å", "spin_on_each_atom": {"HSE06": 0.151, "DD-PBE0": 0.146, "r²SCAN": 0.138, "PBEsol": 0.137, "PBEsol on the mesh": 0.138}, "spin_in_its_sphere_in_HSE06": {"s": -0.004, "p": 0.04, "d": 0.021}, "isotropic_a_MHz": {"HSE06": 14.7, "DD-PBE0": 10.6, "r²SCAN": 10.1, "PBEsol": 5.21, "PBEsol on the mesh": 5.59}, "axial_b_MHz": {"HSE06": -5.85, "DD-PBE0": -5.25, "r²SCAN": -5.57, "PBEsol": -4.37, "PBEsol on the mesh": -4.37}, "principal_values_in_HSE06_MHz": [20.6, 20.4, 2.99], "axis_of_b_in_HSE06": "0.25 0.25 0.94"}, {"nucleus": "²⁹Si", "count": 1, "caution": "Some of these results are doubtful; see the notes after them.", "place_Å": "-2.79 -2.79 0.66", "from_the_nearest_atom_with_the_most_spin_Å": 5.66, "neighbours": "3 Si at 2.38 to 2.39 Å and 1 Au at 2.53 Å", "spin_on_each_atom": {"HSE06": 0.084, "DD-PBE0": 0.073, "r²SCAN": 0.069, "PBEsol": 0.06, "PBEsol on the mesh": 0.071}, "spin_in_its_sphere_in_HSE06": {"s": 0.005, "p": 0.023, "d": 0.005}, "isotropic_a_MHz": {"HSE06": -15.1, "DD-PBE0": -11.0, "r²SCAN": -12.0, "PBEsol": -6.27, "PBEsol on the mesh": -11.6}, "axial_b_MHz": {"HSE06": -2.65, "DD-PBE0": -2.17, "r²SCAN": -2.14, "PBEsol": -1.53, "PBEsol on the mesh": -1.93}, "principal_values_in_HSE06_MHz": [-20.4, -12.7, -12.2], "axis_of_b_in_HSE06": "-0.52 -0.52 0.68", "notes_on_the_results": {"caution": ["Between the one k-point and the mesh, PBEsol differs by over a third in this shell's largest hyperfine coupling, so every method is rough there."]}}, {"nucleus": "²⁹Si", "count": 2, "place_Å": "1.20 -1.67 2.30", "from_the_nearest_atom_with_the_most_spin_Å": 3.39, "neighbours": "4 Si at 2.32 to 2.36 Å", "spin_on_each_atom": {"HSE06": 0.076, "DD-PBE0": 0.076, "r²SCAN": 0.075, "PBEsol": 0.073, "PBEsol on the mesh": 0.075}, "spin_in_its_sphere_in_HSE06": {"s": 0.005, "p": 0.028, "d": 0.004}, "isotropic_a_MHz": {"HSE06": -13.4, "DD-PBE0": -12.7, "r²SCAN": -16.0, "PBEsol": -12.7, "PBEsol on the mesh": -13.0}, "axial_b_MHz": {"HSE06": -3.27, "DD-PBE0": -3.15, "r²SCAN": -3.2, "PBEsol": -2.81, "PBEsol on the mesh": -3.0}, "principal_values_in_HSE06_MHz": [-20.0, -10.3, -10.0], "axis_of_b_in_HSE06": "0.59 -0.51 0.62"}, {"nucleus": "²⁹Si", "count": 2, "place_Å": "3.90 1.11 2.25", "from_the_nearest_atom_with_the_most_spin_Å": 3.2, "neighbours": "4 Si at 2.34 to 2.36 Å", "spin_on_each_atom": {"HSE06": 0.034, "DD-PBE0": 0.036, "r²SCAN": 0.035, "PBEsol": 0.038, "PBEsol on the mesh": 0.036}, "spin_in_its_sphere_in_HSE06": {"s": 0.004, "p": 0.012, "d": 0.002}, "isotropic_a_MHz": {"HSE06": -11.8, "DD-PBE0": -11.1, "r²SCAN": -12.4, "PBEsol": -10.5, "PBEsol on the mesh": -9.48}, "axial_b_MHz": {"HSE06": -1.45, "DD-PBE0": -1.45, "r²SCAN": -1.45, "PBEsol": -1.41, "PBEsol on the mesh": -1.39}, "principal_values_in_HSE06_MHz": [-14.7, -10.5, -10.2], "axis_of_b_in_HSE06": "0.57 -0.58 0.58"}], "zero_field_splitting": {"about": "It's for H = D(Sz² − S(S+1)/3) + E(Sx² − Sy²), and has only the electrons' magnetic dipole interaction, in one spin-polarised determinant. That leaves out spin–orbit coupling, which matters beside heavier atoms, or where two spins share one atom or a diatomic. It isn't corrected for spin contamination, which can change it by tens of per cent. A D or an E under about 150 MHz can be wholly the supercell's, and where E is near D/3, D's sign means little. Unless symmetry makes it zero, a small E beside a large D is rough, and is given only as a bound. It missed its check against 8 measured centres in diamond, SiC and h-BN: HSE06's median error in D's size was 42%, with 6 too large, and PBEsol's was 23%.", "D_MHz": {"HSE06": -328, "DD-PBE0": -243, "r²SCAN": -381, "PBEsol": 196}, "size_of_E_MHz": {"HSE06": 76, "DD-PBE0": 78, "r²SCAN": 71, "PBEsol": 54}, "axis_in_HSE06": "0.71 -0.71 0.00"}, "agreement_between_methods": {"about": "Each is against HSE06. The overlap is 1 − Σ|s − s′|/Σ(|s| + |s′|) over all atoms, and is 1 where their spins are the same. The counts and the mean are over the shells above that have a principal value of 5 MHz or more in HSE06, and the mean is of the changes' sizes, in the principal value whose axis lies nearest to that of HSE06's largest.", "DD-PBE0": {"overlap_of_the_atoms'_spins": 0.94, "shells_with_the_same_sign_of_a": "8 of 8", "same_strongest_shell": true, "mean_change_in_the_largest_principal_value_percent": 14}, "r²SCAN": {"overlap_of_the_atoms'_spins": 0.96, "shells_with_the_same_sign_of_a": "8 of 8", "same_strongest_shell": false, "mean_change_in_the_largest_principal_value_percent": 13}, "PBEsol": {"overlap_of_the_atoms'_spins": 0.86, "shells_with_the_same_sign_of_a": "8 of 8", "same_strongest_shell": true, "mean_change_in_the_largest_principal_value_percent": 30}}, "host_crystal": {"space_group": "Fd-3m", "primitive_cell_Å": ["0.0000 2.7221 -2.7221", "-2.7221 -2.7221 0.0000", "0.0000 2.7221 2.7221"], "supercell_matrix": [[-3, -6, -3], [-3, 0, 3], [-3, 0, -3]], "nearest_image_Å": 16.3}, "run_times": ["a rough start in PBEsol or PBEsol+U, an HSE06 relaxation, and the couplings in HSE06 and then in the three other methods, and in PBEsol on a mesh, in VASP (217 atoms): 6,531 s on 32 vCPUs (Intel Xeon).", "a rough start in PBEsol or PBEsol+U and an HSE06 relaxation of the other state, in VASP (217 atoms): 2,614 s on 32 vCPUs (AMD EPYC)."]}